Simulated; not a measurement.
{"formula": "C12H10Br4", "space_group": "P-1", "property": "electric field gradients and quadrupole couplings", "method": {"name": "r²SCAN+rVV10", "program": "dft", "known_error": "In our tests on 74 crystals, 83 quadrupole couplings of various elements lay typically 10% from the measured ones, and within 25% four times in five, though small ones can be far off."}, "notes": ["The gradients are for atoms at rest. Vzz is the tensor's principal value of largest size. A coupling is the size of eQVzz/h, for the isotope's tabulated quadrupole moment Q (Stone, IAEA, INDC(NDS)-0833, 2021). A site's number counts its element's sites in the structure's order.", "Our tests had no ²H. Where water or a CH₃, NH₃ or NH₄ group turns, a measured coupling is an average, and can be far smaller.", "The remaining notes are on the crystal's structure and ground state.", "In a crystal of molecules, the gap in r²SCAN+rVV10 was typically 35 to 45% narrower than by G₀W₀ in our tests."], "caution": "Some of these results are doubtful; see the notes after them.", "structure": {"cell": {"a": 6.866, "b": 8.389, "c": 11.774, "alpha": 94.15, "beta": 91.83, "gamma": 110.83}, "sites": [["C", "2i", 0.0074, 0.2395, 0.0314], ["C", "2i", 0.0342, 0.87, 0.6187], ["C", "2i", 0.0358, 0.6972, 0.6544], ["C", "2i", 0.0577, 0.3399, 0.2319], ["C", "2i", 0.0476, 0.7842, 0.8569], ["C", "2i", 0.0858, 0.9942, 0.726], ["C", "2i", 0.1684, 0.3893, 0.0092], ["C", "2i", 0.2178, 0.488, 0.2096], ["C", "2i", 0.2138, 0.939, 0.8155], ["C", "2i", 0.2731, 0.5121, 0.0978], ["C", "2i", 0.2612, 0.7085, 0.6817], ["C", "2i", 0.377, 0.8745, 0.7609], ["H", "2i", 0.0411, 0.4065, 0.4115], ["H", "2i", 0.056, 0.007, 0.235], ["H", "2i", 0.0767, 0.8556, 0.0377], ["H", "2i", 0.1183, 0.1445, 0.4198], ["H", "2i", 0.1496, 0.9159, 0.5553], ["H", "2i", 0.2103, 0.4108, 0.9221], ["H", "2i", 0.2569, 0.5998, 0.7277], ["H", "2i", 0.2989, 0.5839, 0.2785], ["H", "2i", 0.2879, 0.0395, 0.8837], ["H", "2i", 0.3976, 0.6281, 0.0796], ["Br", "2i", 0.2014, 0.2363, 0.6887], ["Br", "2i", 0.4041, 0.674, 0.5458], ["Br", "2i", 0.4185, 0.944, 0.3143], ["Br", "2i", 0.4634, 0.1842, 0.117]], "relaxed_in": "r²SCAN+rVV10", "starting_structure": "a measured one from the Crystallography Open Database"}, "values": {"sites": {"C1": {"Vzz_1e21_V_per_m2": 2.79, "asymmetry": 0.15}, "C2": {"Vzz_1e21_V_per_m2": -1.2, "asymmetry": 0.86}, "C3": {"Vzz_1e21_V_per_m2": 1.04, "asymmetry": 0.9}, "C4": {"Vzz_1e21_V_per_m2": 2.53, "asymmetry": 0.5}, "C5": {"Vzz_1e21_V_per_m2": 2.05, "asymmetry": 0.9}, "C6": {"Vzz_1e21_V_per_m2": 4.48, "asymmetry": 0.33}, "C7": {"Vzz_1e21_V_per_m2": 3.01, "asymmetry": 0.08}, "C8": {"Vzz_1e21_V_per_m2": 2.92, "asymmetry": 0.11}, "C9": {"Vzz_1e21_V_per_m2": 1.21, "asymmetry": 1.0}, "C10": {"Vzz_1e21_V_per_m2": 3.1, "asymmetry": 0.08}, "C11": {"Vzz_1e21_V_per_m2": 3.78, "asymmetry": 0.56}, "C12": {"Vzz_1e21_V_per_m2": -3.44, "asymmetry": 0.69}, "H1": {"Vzz_1e21_V_per_m2": 2.71, "asymmetry": 0.01, "isotope": "2H", "quadrupole_coupling_size_MHz": 0.187, "highest_NQR_line_MHz": 0.141}, "H2": {"Vzz_1e21_V_per_m2": 2.68, "asymmetry": 0.03, "isotope": "2H", "quadrupole_coupling_size_MHz": 0.185, "highest_NQR_line_MHz": 0.14}, "H3": {"Vzz_1e21_V_per_m2": 2.85, "asymmetry": 0.06, "isotope": "2H", "quadrupole_coupling_size_MHz": 0.197, "highest_NQR_line_MHz": 0.151}, "H4": {"Vzz_1e21_V_per_m2": 2.73, "asymmetry": 0.03, "isotope": "2H", "quadrupole_coupling_size_MHz": 0.189, "highest_NQR_line_MHz": 0.143}, "H5": {"Vzz_1e21_V_per_m2": 2.69, "asymmetry": 0.02, "isotope": "2H", "quadrupole_coupling_size_MHz": 0.186, "highest_NQR_line_MHz": 0.14}, "H6": {"Vzz_1e21_V_per_m2": 2.86, "asymmetry": 0.06, "isotope": "2H", "quadrupole_coupling_size_MHz": 0.198, "highest_NQR_line_MHz": 0.151}, "H7": {"Vzz_1e21_V_per_m2": 2.69, "asymmetry": 0.02, "isotope": "2H", "quadrupole_coupling_size_MHz": 0.186, "highest_NQR_line_MHz": 0.14}, "H8": {"Vzz_1e21_V_per_m2": 2.88, "asymmetry": 0.06, "isotope": "2H", "quadrupole_coupling_size_MHz": 0.199, "highest_NQR_line_MHz": 0.152}, "H9": {"Vzz_1e21_V_per_m2": 2.73, "asymmetry": 0.02, "isotope": "2H", "quadrupole_coupling_size_MHz": 0.189, "highest_NQR_line_MHz": 0.143}, "H10": {"Vzz_1e21_V_per_m2": 2.91, "asymmetry": 0.06, "isotope": "2H", "quadrupole_coupling_size_MHz": 0.201, "highest_NQR_line_MHz": 0.154}, "Br1": {"Vzz_1e21_V_per_m2": 71.3, "asymmetry": 0.05, "Vzz_axis": "towards a neighbouring C", "isotope": "79Br", "quadrupole_coupling_size_MHz": 532, "highest_NQR_line_MHz": 266}, "Br2": {"Vzz_1e21_V_per_m2": 74.9, "asymmetry": 0.06, "Vzz_axis": "towards a neighbouring C", "isotope": "79Br", "quadrupole_coupling_size_MHz": 559, "highest_NQR_line_MHz": 280}, "Br3": {"Vzz_1e21_V_per_m2": 80.7, "asymmetry": 0.03, "Vzz_axis": "towards a neighbouring C", "isotope": "79Br", "quadrupole_coupling_size_MHz": 602, "highest_NQR_line_MHz": 301}, "Br4": {"Vzz_1e21_V_per_m2": 77.8, "asymmetry": 0.01, "Vzz_axis": "towards a neighbouring C", "isotope": "79Br", "quadrupole_coupling_size_MHz": 581, "highest_NQR_line_MHz": 291}}}, "ground_state": {"method": "r²SCAN+rVV10", "program": "dft", "energy_above_hull_meV_per_atom": 149, "magnetic_order": "none"}, "notes_on_the_results": {"notes": ["By Löwdin's projections, Br2's p orbital along the axis of Vzz holds 1.21 electrons, and the two across it 1.96 each on average; Br3's p orbital along the axis of Vzz holds 1.18 electrons, and the two across it 1.95 each on average; Br4's p orbital along the axis of Vzz holds 1.19 electrons, and the two across it 1.95 each on average. These counts move charge from anions to cations, so they compare only between sites with like neighbours, and to about 0.03 electron. In our tests such counts followed large changes of a gradient, but not always those of about 10%.", "Where the asymmetry is near 1, Vzz's sign and axis say little."]}, "run_times": {"this_property": ["r²SCAN+rVV10 single point with electric field gradients (52 atoms, 80 k-points): 23 s on 16 vCPUs (AMD EPYC).", "r²SCAN+rVV10 single point (52 atoms, 80 k-points): 37 s on 16 vCPUs (AMD EPYC).", "Together these used 16 vCPU-minutes."]}}